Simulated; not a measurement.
{"formula": "Ca2Ni4SnGe3", "space_group": "P-4m2", "property": "plasma frequency and Fermi velocity", "method": {"name": "r²SCAN", "program": "The DFT code and BoltzTraP2 26.3.1", "known_error": "In our tests on 28 metals, its plasma frequencies missed the measured ones by 13% in the median and were mostly too high, most of all in the magnets Fe and FeSn, at 1.7 and 2.6 times the measured."}, "notes": ["BoltzTraP2 interpolated the bands from 765 irreducible k-points. The sums over the Fermi surface are at 300 K, without spin–orbit coupling. The plasma frequency is Drude's, unscreened. All electrons are taken to have one mean free path λ, which isn't calculated. Correlations that make electrons heavier are left out."], "values": {"plasma_frequency_eV": 4.68, "rms_fermi_velocity_1e5_m_per_s": 5.38, "resistivity_times_mean_free_path_1e-16_ohm_m2": 12.4, "lowest_plasma_frequency_eV": 3.3, "highest_plasma_frequency_eV": 5.23, "resistivity_times_mean_free_path_along_best_axis_1e-16_ohm_m2": 9.59, "resistivity_times_mean_free_path_along_worst_axis_1e-16_ohm_m2": 29.3}, "structure": {"cell": {"a": 4.14, "c": 9.881}, "sites": [["Ca", "2g", 0, 0.5, 0.2389], ["Ni", "1a", 0, 0, 0], ["Ni", "1b", 0.5, 0.5, 0], ["Ni", "2g", 0, 0.5, 0.6423], ["Sn", "1c", 0.5, 0.5, 0.5], ["Ge", "1d", 0, 0, 0.5], ["Ge", "2g", 0, 0.5, 0.8813]], "relaxed_in": "r²SCAN", "starting_structure": "a calculated one from the Alexandria database"}, "ground_state": {"method": "r²SCAN", "program": "dft", "energy_above_hull_meV_per_atom": 36, "magnetic_order": "none"}, "notes_on_the_results": {"notes": ["The plasma frequency is 5.23 eV in the ab plane and 3.30 along c, with a root mean square of 4.68. On their own k-mesh, these sums have 0.49 states per eV and atom at the Fermi level.", "The resistivity times λ is 9.59 × 10⁻¹⁶ Ω m² in the ab plane and 29.3 along c, with a harmonic mean of 12.4."]}, "run_times": {"this_property": ["r²SCAN single point with band energies (10 atoms, 256 k-points, bands at 56 k-points): 28 s on 4 vCPUs (AMD EPYC).", "r²SCAN single point with band energies, 6 runs (10 atoms, 256 k-points): from 16 s (bands at 126 k-points) to 33 s (bands at 320 k-points) on 16 vCPUs (AMD EPYC), summing to 2.8 min.", "BoltzTraP2, band interpolation and Boltzmann transport, 4 runs (10 atoms, 8 bands): from 7 s (56 irreducible k-points) to 11 s (765 irreducible k-points) on 4 vCPUs (AMD EPYC), summing to 33 s.", "Together these used 49 vCPU-minutes."]}}